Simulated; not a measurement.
{"formula": "KAuI4", "space_group": "P2_1/c", "property": "Bader charges", "method": {"name": "r²SCAN+rVV10, with Bader's analysis of the density", "program": "our DFT code", "known_error": "In our tests on over 100 crystals, our DFT code's and VASP's mean charges of an element differed by 0.01 e in the median, and by about 0.3 e at most, in perchlorates, where our DFT code's match a calculation with all the electrons."}, "notes": ["Sites are numbered by element in the order of the structure's list, and are given only where an element's atoms differ by 0.05 e or more.", "A Bader charge is not an oxidation state: in a salt it's usually smaller, and in an alloy it also counts how the atoms share the space.", "Our own script averages the atoms' charges, and gives any maximum of the density on a bond between two like atoms of a non-metal or metalloid to those atoms.", "The values leave out spin–orbit coupling."], "caution": "The crystal's structure or ground state is in some doubt; see the notes after the results.", "values": {"mean_charges_e": {"K": 0.84, "Au": 0.13, "I": -0.24}, "charges_of_unlike_sites_e": {"I1": -0.27, "I2": -0.24, "I3": -0.21, "I4": -0.25}, "mean_basin_volumes_Å3": {"K": 22.5, "Au": 25.8, "I": 45.8}}, "structure": {"cell": {"a": 9.675, "b": 6.956, "c": 14.173, "beta": 104.1}, "sites": [["K", "4e", 0.1942, 0.0663, 0.6836], ["Au", "2a", 0, 0, 0], ["Au", "2b", 0.5, 0, 0], ["I", "4e", 0.0871, 0.5723, 0.6892], ["I", "4e", 0.1572, 0.7052, 0.9646], ["I", "4e", 0.3548, 0.2032, 0.4091], ["I", "4e", 0.505, 0.6547, 0.3299]], "relaxed_in": "r²SCAN+rVV10", "starting_structure": "a measured one from the Crystallography Open Database"}, "ground_state": {"method": "r²SCAN+rVV10", "program": "our DFT code", "energy_above_hull_meV_per_atom": 0, "magnetic_order": "none"}, "notes_on_the_results": {"notes": ["The remaining notes are on the crystal's structure and ground state.", "The ground state's band edges weren't searched for again with spin–orbit coupling, so its gap with that may be too wide.", "In r²SCAN+rVV10, a gap as narrow as this crystal's is often half the real one, or less."]}, "run_times": {"this_property": ["Our DFT code, r²SCAN+rVV10 single point with Bader charges (24 atoms, 50 k-points): 47 s on 16 vCPUs (AMD EPYC)."]}}